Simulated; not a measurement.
{"formula": "Ni4Pt3", "space_group": "I4/mmm", "property": "Bader charges", "method": {"name": "r²SCAN, with Bader's analysis of the density", "program": "our DFT code", "known_error": "In our tests on over 100 crystals, our DFT code's and VASP's mean charges of an element differed by 0.01 e in the median, and by about 0.3 e at most, in perchlorates, where our DFT code's match a calculation with all the electrons."}, "notes": ["Sites are numbered by element in the order of the structure's list, and are given only where an element's atoms differ by 0.05 e or more.", "A Bader charge is not an oxidation state: in a salt it's usually smaller, and in an alloy it also counts how the atoms share the space.", "Our own script averages the atoms' charges, and gives any maximum of the density on a bond between two like atoms of a non-metal or metalloid to those atoms.", "Electrons between the atoms, as in an electride, count as an atom's unless the density has a maximum there.", "The values leave out spin–orbit coupling.", "The remaining notes are on the crystal's structure and ground state.", "r²SCAN can give a metal moments that are too large, or that the real one lacks, and can choose the wrong order."], "caution": "The crystal's structure or ground state is in some doubt; see the notes after the results.", "values": {"mean_charges_e": {"Ni": 0.23, "Pt": -0.3}, "charges_of_unlike_sites_e": {"Pt1": -0.43, "Pt2": -0.24}, "mean_basin_volumes_Å3": {"Ni": 10.4, "Pt": 15.9}}, "structure": {"cell": {"a": 2.697, "c": 24.522}, "sites": [["Ni", "4e", 0, 0, 0.1348], ["Ni", "4e", 0, 0, 0.4265], ["Pt", "2a", 0, 0, 0], ["Pt", "4e", 0, 0, 0.293]], "relaxed_in": "r²SCAN", "starting_structure": "a calculated one from the Alexandria database"}, "ground_state": {"method": "r²SCAN", "program": "our DFT code", "energy_above_hull_meV_per_atom": 59, "magnetic_order": "ferromagnetic", "kind_of_order_is_decided_in_this_method": false}, "notes_on_the_results": {"notes": ["The remaining notes are on the crystal's structure and ground state.", "Another structure of this formula, one from Alexandria in space group Immm, lies 53 meV per atom below the crystal.", "The magnetic order is undecided, since the lowest states are too close to rank with confidence."]}, "run_times": {"this_property": ["Our DFT code, r²SCAN single point with Bader charges (7 atoms, 968 k-points, spin-polarised): 2.1 min on 4 vCPUs (AMD EPYC)."]}}